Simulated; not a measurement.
{"formula": "KScGeCl6", "space_group": "P-31c", "property": "Bader charges", "method": {"name": "r²SCAN+rVV10, with Bader's analysis of the density", "program": "our DFT code", "known_error": "In our tests on over 100 crystals, our DFT code's and VASP's mean charges of an element differed by 0.01 e in the median, and by about 0.3 e at most, in perchlorates, where our DFT code's match a calculation with all the electrons."}, "notes": ["A Bader charge is not an oxidation state: in a salt it's usually smaller, and in an alloy it also counts how the atoms share the space.", "Our own script averages the atoms' charges, and gives any maximum of the density on a bond between two like atoms of a non-metal or metalloid to those atoms.", "The remaining notes are on the crystal's structure and ground state.", "The gap of a halide in r²SCAN+rVV10 is typically 25 to 35% too narrow, by our tests."], "structure": {"cell": {"a": 6.713, "c": 13.045}, "sites": [["K", "2b", 0, 0, 0], ["Sc", "2c", "1/3", "2/3", 0.25], ["Ge", "2d", "2/3", "1/3", 0.25], ["Cl", "12i", 0.0177, 0.3786, 0.1392]], "relaxed_in": "r²SCAN+rVV10", "starting_structure": "a calculated one from the Alexandria database"}, "values": {"mean_charges_e": {"K": 0.87, "Sc": 2.01, "Ge": 1.21, "Cl": -0.68}, "mean_basin_volumes_Å3": {"K": 21.5, "Sc": 9.7, "Ge": 16.1, "Cl": 33.6}}, "ground_state": {"method": "r²SCAN+rVV10", "program": "our DFT code", "energy_above_hull_meV_per_atom": 28, "magnetic_order": "none"}, "notes_on_the_results": {"notes": ["The basins leave out 2% of the cell, where the density is under 0.001 electrons per bohr³."]}, "run_times": {"this_property": ["Our DFT code, r²SCAN+rVV10 single point with Bader charges (18 atoms, 75 k-points): 29 s on 4 vCPUs (AMD EPYC)."]}}